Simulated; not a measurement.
{"formula": "NaVO2(IO3)2·H2O", "space_group": "P2_1", "property": "band gap under pressure", "method": {"name": "r²SCAN+rVV10, from cells of slightly less and more volume with the shape and atoms relaxed, at 0 K", "program": "dft", "known_error": "In our tests of r²SCAN on nine mostly stiff crystals without moments, the gap's dE/d ln V was on average 1.0 eV from the measured one and its dE/dP 7 meV per GPa, though a soft crystal's error per GPa can be many times that."}, "notes": ["Its molecules, chains or layers are only weakly bound to one another, so the modulus, and any slope per GPa, is rough.", "The slopes leave out spin–orbit coupling, which can change them.", "The remaining notes are on the crystal's structure and ground state.", "In a chromate or an alkali metal's vanadate, the gap in r²SCAN+rVV10 can be too wide, as four were by 15 to 23% in our tests."], "values": {"gap_slope_with_pressure_meV_per_GPa": -52.3, "gap_slope_with_log_volume_eV": 1.69, "least_direct_gap_slope_with_log_volume_eV": 1.2, "hydrostatic_bulk_modulus_GPa": 32.3}, "structure": {"cell": {"a": 8.95, "b": 5.051, "c": 9.108, "beta": 111.42}, "sites": [["Na", "2a", 0.0377, 0, 0.3204], ["V", "2a", 0.2731, 0.4774, 0.618], ["H", "2a", 0.0308, 0.4776, 0.1634], ["H", "2a", 0.1178, 0.2922, 0.0835], ["I", "2a", 0.324, 0.0665, 0.9385], ["I", "2a", 0.3729, 0.6463, 0.3114], ["O", "2a", 0.1176, 0.3446, 0.1868], ["O", "2a", 0.1187, 0.2928, 0.5336], ["O", "2a", 0.1227, 0.2002, 0.8806], ["O", "2a", 0.2174, 0.7008, 0.7181], ["O", "2a", 0.2487, 0.8493, 0.1523], ["O", "2a", 0.2558, 0.713, 0.4388], ["O", "2a", 0.3909, 0.2371, 0.7877], ["O", "2a", 0.4242, 0.3062, 0.0888], ["O", "2a", 0.479, 0.4078, 0.5813]], "relaxed_in": "r²SCAN+rVV10", "starting_structure": "a calculated one from the Materials Project"}, "ground_state": {"method": "r²SCAN+rVV10", "program": "dft", "energy_above_hull_meV_per_atom": 0, "band_gap_eV": 3.27, "band_gap_with_spin_orbit_eV": 3.25, "magnetic_order": "none"}, "notes_on_the_results": {"notes": ["With 2% less and more volume (steps of 0.02 in ln V), and the shape and atoms relaxed, the pressure changes by +0.69 and −0.60 GPa, which is a bulk modulus of 32.3 GPa. Each 1% of volume changes a by 0.24%, b by 0.45% and c by 0.23%, and the angles too.", "The r²SCAN+rVV10 gap changes by −34 meV when squeezed and by +33 meV when stretched, so dE/d ln V is 1.69 eV and dE/dP is −52.3 meV per GPa.", "The least direct gap changes by −24 meV when squeezed and by +24 meV when stretched, so its dE/d ln V is 1.20 eV and its dE/dP is −37.3 meV per GPa."]}, "run_times": {"this_property": ["r²SCAN+rVV10 relaxation in a fixed cell, 7 runs (30 atoms, 96 k-points): from 41 s (3 steps) to 85 s (8 steps) on 16 vCPUs (AMD EPYC), summing to 7.8 min.", "r²SCAN+rVV10 single point with band energies, 3 runs (30 atoms, 32 k-points, bands at 57 k-points): 17 to 24 s each on 16 vCPUs (AMD EPYC), summing to 64 s.", "Together these used 2.4 vCPU-hours."]}}